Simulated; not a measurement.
{"formula": "CuTi4S8", "space_group": "R-3m", "property": "Bader charges", "method": {"name": "r²SCAN, with Bader's analysis of the density", "program": "our DFT code", "known_error": "In our tests on over 100 crystals, our DFT code's and VASP's mean charges of an element differed by 0.01 e in the median, and by about 0.3 e at most, in perchlorates, where our DFT code's match a calculation with all the electrons."}, "notes": ["A Bader charge is not an oxidation state: in a salt it's usually smaller, and in an alloy it also counts how the atoms share the space.", "Our own script averages the atoms' charges, and gives any maximum of the density on a bond between two like atoms of a non-metal or metalloid to those atoms.", "Electrons between the atoms, as in an electride, count as an atom's unless the density has a maximum there."], "values": {"mean_charges_e": {"Cu": 0.71, "Ti": 1.82, "S": -1.0}, "mean_basin_volumes_Å3": {"Cu": 11.6, "Ti": 8.8, "S": 24.5}}, "structure": {"cell": {"a": 6.836, "c": 17.998}, "sites": [["Cu", "3a", 0, 0, 0], ["Ti", "3b", 0, 0, 0.5], ["Ti", "9d", 0.5, 0, 0.5], ["S", "6c", 0, 0, 0.2449], ["S", "18h", 0.166, 0.834, 0.0871]], "relaxed_in": "r²SCAN", "starting_structure": "a calculated one from the Alexandria database"}, "ground_state": {"method": "r²SCAN", "program": "our DFT code", "energy_above_hull_meV_per_atom": 71, "magnetic_order": "none"}, "notes_on_the_results": {"notes": ["The remaining notes are on the crystal's structure and ground state.", "The crystal lies 71 meV per atom above another structure of this formula, one built by analogy with a form of CuZr₄S₈, in space group F-43m."]}, "run_times": {"this_property": ["Our DFT code, r²SCAN single point with Bader charges (13 atoms, 432 k-points): 41 s on 4 vCPUs (Intel Xeon)."]}}